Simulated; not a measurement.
{"formula": "C12H18MoN6O3", "space_group": "R-3", "property": "band gap under pressure", "method": {"name": "r²SCAN+rVV10, from cells of slightly less and more volume with the shape and atoms relaxed, at 0 K", "program": "dft", "known_error": "In our tests of r²SCAN on nine mostly stiff crystals without moments, the gap's dE/d ln V was on average 1.0 eV from the measured one and its dE/dP 7 meV per GPa, though a soft crystal's error per GPa can be many times that."}, "notes": ["Its molecules, chains or layers are only weakly bound to one another, so the modulus, and any slope per GPa, is rough.", "The remaining notes are on the crystal's structure and ground state.", "In a crystal of molecules, the gap in r²SCAN+rVV10 was typically 35 to 45% narrower than by G₀W₀ in our tests."], "caution": "Some of these results are doubtful; see the notes after them.", "values": {"gap_slope_with_pressure_meV_per_GPa": -49.4, "gap_slope_with_log_volume_eV": 0.75, "least_direct_gap_slope_with_log_volume_eV": 0.35, "hydrostatic_bulk_modulus_GPa": 15.2}, "structure": {"cell": {"a": 11.027, "c": 19.98}, "sites": [["Mo", "6c", 0, 0, 0.2162], ["C", "18f", 0.0103, 0.4795, 0.7162], ["C", "18f", 0.0463, 0.7697, 0.1357], ["C", "18f", 0.0373, 0.2039, 0.0806], ["C", "18f", 0.0576, 0.8254, 0.4037], ["O", "18f", 0.0832, 0.9154, 0.7494], ["N", "18f", 0.0341, 0.4429, 0.2483], ["N", "18f", 0.0793, 0.9031, 0.1346], ["H", "18f", -0.0074, 0.525, 0.0738], ["H", "18f", 0.0226, 0.3073, 0.8286], ["H", "18f", 0.0451, 0.5768, 0.3282], ["H", "18f", 0.071, 0.8614, 0.9323], ["H", "18f", 0.0518, 0.8601, 0.3533], ["H", "18f", 0.0778, 0.9088, 0.4393]], "relaxed_in": "r²SCAN+rVV10", "starting_structure": "a measured one from the Crystallography Open Database"}, "ground_state": {"method": "r²SCAN+rVV10", "program": "dft", "energy_above_hull_meV_per_atom": 179, "band_gap_eV": 4.06, "magnetic_order": "none"}, "notes_on_the_results": {"notes": ["With 2% less and more volume (steps of 0.02 in ln V), and the shape and atoms relaxed, the pressure changes by +0.34 and −0.27 GPa, which is a bulk modulus of 15.2 GPa. Each 1% of volume changes a by 0.61% and c by −0.21%.", "The r²SCAN+rVV10 gap changes by −14 meV when squeezed and by +16 meV when stretched, so dE/d ln V is 0.75 eV and dE/dP is −49.4 meV per GPa.", "The least direct gap changes by −6 meV when squeezed and by +7 meV when stretched, so its dE/d ln V is 0.35 eV and its dE/dP is −22.8 meV per GPa.", "A slope of under 1 eV in the volume is within the method's error, so even its sign is unsure.", "The remaining notes are on the crystal's structure and ground state.", "Its volume ends 7% smaller than in the measured structure from which it began. The calculation leaves out thermal and zero-point expansion."]}, "run_times": {"this_property": ["r²SCAN+rVV10 relaxation in a fixed cell, 5 runs (80 atoms, 4×4×4 k-mesh): from 13 s (1 step) to 3.5 min (8 steps) on 16 vCPUs, summing to 5.5 min.", "r²SCAN+rVV10 single point with band energies, 3 runs (80 atoms, 3×3×3 k-mesh, bands at 9 k-points): 17 to 38 s each on 16 vCPUs (Intel Xeon), summing to 74 s.", "Together these used 1.8 vCPU-hours."]}}